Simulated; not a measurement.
{"formula": "AgCuS", "space_group": "Cmcm", "property": "point defect", "of": {"defect": "Cl on S's site"}, "method": {"name": "r²SCAN supercell at one k-point, searched from several starting structures in PBEsol, corrected for its size, and set against HSE06's band edges", "program": "VASP 6.6.1, with our DFT code for the band edges and the permittivity, and pydefect 0.10.1 for the correction"}, "notes": ["Only the nearest neighbours are listed, so longer bonds may be left out.", "The remaining notes are on the crystal's structure and ground state.", "r²SCAN puts Cu's and Ag's filled d levels too high, so such a compound's gap is typically 0.6 to 1.1 eV too narrow, and can close."], "caution": "Some of these results are doubtful; see the notes after them.", "values": {"stable_charges": null, "transition_levels": null, "formation_energy_with_fermi_level_at_valence_band_top_eV": null, "formation_energy_with_fermi_level_in_mid_gap_eV": null}, "structure": {"cell": {"a": 3.93, "b": 6.767, "c": 8.273}, "sites": [["Ag", "4a", 0, 0, 0], ["Cu", "4c", 0, 0.4708, 0.25], ["S", "4c", 0, 0.8072, 0.25]], "relaxed_in": "r²SCAN", "starting_structure": "a measured one from the Crystallography Open Database"}, "ground_state": {"method": "r²SCAN", "program": "our DFT code", "energy_above_hull_meV_per_atom": 17, "magnetic_order": "none"}, "notes_on_the_results": {"notes": ["Charges from +1 to −1 were calculated, in a supercell of 48 atoms whose images lie 10.4 Å apart. There, at one mean-value k-point, away from Γ, VASP relaxed ten defect structures with PBEsol, and then, with r²SCAN, the best at each charge that the defect held. A relaxation stops, often at its first step in the second functional, once it is predicted to gain under 4 meV more in the first or 8 meV in the second, and that gain is counted. One that runs out of steps may have up to 50 meV left. The size correction (after Kumagai and Oba) uses a static permittivity of 11.0 to 13.0 by axis, from our DFT code's perturbation theory with r²SCAN. That functional gives this crystal a direct gap of only 0.43 eV, so the permittivity is a rough one, from a coarse k-mesh that avoids the points of high symmetry.", "The band edges are HSE06's, by our DFT code, 1.0 eV apart. Aligned by the mean electrostatic potential, HSE06's valence-band top lies 0.65 eV below r²SCAN's, and its conduction-band bottom 0.04 eV below r²SCAN's, whose gap is 0.42 eV with the supercell's settings. Unless it is said below, a deep level stays put while those edges move, so its depth changes by that edge's shift.", "The defect's levels aren't settled, since at a charge of +1 and −1 the whole cell rearranged. Started from the same rearrangement, the perfect supercell gains nothing that matters in PBEsol, so the rearrangement is the defect's own, and reaches too far for this cell.", "The study goes on without counting those runs of the defect, so none of the numbers below is settled. That leaves no calculated state at a charge of −1, though one there may be stable. It may lie far lower, so any formation energy below may be far too high, and any charge beyond those that were calculated is a guess. As the Fermi level rises through the gap, the defect's charge goes from +1 to 0. (+1/0) lies 0.95 eV above the valence-band top and 0.08 eV below the conduction-band bottom. At a charge of 0 the electron has a wide orbital made of the band's own states, so that electron's energy is counted from the conduction-band bottom, and moves with it from r²SCAN to HSE06.", "At a charge of +1, it has 2 Ag at 2.50 Å and 3 Cu at 2.53 to 3.00 Å, where S had 3 Cu at 2.26 Å and 2 Ag at 2.45 Å, and one Cu atom has moved 0.7 Å away from the defect's site. At a charge of 0, with one unpaired electron, it has 3 Cu at 2.39 to 2.51 Å and 1 Ag at 2.90 Å, where S had 3 Cu at 2.26 Å and 2 Ag at 2.45 Å (of which 1 Ag is now 3.10 Å away), and lies 0.3 Å off the site, and 2 Ag atoms have moved 1.0 Å off their sites.", "Formation energy, not settled: 1.64 eV with the Fermi level in mid-gap (1.13 eV at the valence-band top and 2.07 eV at the conduction-band bottom), under the conditions of growth that favour the defect most, with chemical potentials, counted from the elements at 0 K, of −1.28 eV for Cl and −0.42 eV for S, in equilibrium with elemental Ag, solid Cu₃S₂ (structure by analogy), solid CuS from our own calculations and solid AgCl from the Materials Project. These energies put the crystal 17 meV per atom above its competing phases of other formulas, which is within the functional's error, so it is taken as level with them, which narrows the chemical potentials' range or fixes them.", "At a charge of +1 and −1 at least one starting structure didn't settle, or rearranged the whole cell, and is left out.", "These further numbers aren't settled. States at a charge of +1 and −1 aren't counted, since the whole cell rearranged. If they are counted, then by r²SCAN's own states, at +1, 0 and −1, (+1/−1) lies 0.45 eV below the conduction-band bottom. The formation energy in mid-gap is then 1.48 eV, under the conditions of growth that favour the defect most.", "Another form of this crystal is 1 meV per atom lower, so this one may be unstable to a distortion that this supercell can't hold.", "The remaining notes are on the crystal's structure and ground state.", "The crystal's relaxation began in space group Cmc2_1 with 6 atoms in the primitive cell, and ended within 0.03 Å of the higher symmetry of space group Cmcm."], "on_the_method": {"known_error": "Twenty donors' levels were 0.15 eV from measured ones on average, but the seven deeper than 0.1 eV were 0.4 off and the worst 1.4; formation energies were 0.5 eV off for Schottky and Frenkel pairs, nearly all in halides, and a like calculation of neutral oxygen vacancies was 0.8 eV off."}}, "run_times": {"this_property": ["Our DFT code, r²SCAN single point, 2 runs (6 atoms): 13 s (108 k-points) and 27 s (384 k-points) on 4 vCPUs (Intel Xeon).", "Our DFT code, HSE06 single point with band energies (6 atoms, 144 k-points, bands at 4 k-points): 51 s on 16 vCPUs (Intel Xeon).", "Our DFT code, r²SCAN single point with band energies (6 atoms, 180 k-points, bands at 4 k-points): 16 s on 4 vCPUs (Intel Xeon).", "Our DFT code, r²SCAN DFPT permittivity and Born charges with their ground state (6 atoms, 108 k-points): 10 min on 4 vCPUs (Intel Xeon).", "Our DFT code, r²SCAN DFPT Γ-point phonons with their ground state (6 atoms, 108 k-points): 4.6 min on 16 vCPUs (Intel Xeon).", "pydefect, finite-size charge corrections, 11 runs: 2 to 3 s each on 4 vCPUs (AMD EPYC), summing to 25 s.", "Its runs, timed or not, include those on the perfect crystal, and any on an element, but not those behind its hull of competing phases."]}}